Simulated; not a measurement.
{"formula": "V2W", "space_group": "Fd-3m", "property": "Bader charges", "method": {"name": "r²SCAN, with Bader's analysis of the density", "program": "our DFT code", "known_error": "In our tests on over 100 crystals, our DFT code's and VASP's mean charges of an element differed by 0.01 e in the median, and by about 0.3 e at most, in perchlorates, where our DFT code's match a calculation with all the electrons."}, "notes": ["A Bader charge is not an oxidation state: in a salt it's usually smaller, and in an alloy it also counts how the atoms share the space.", "Our own script averages the atoms' charges, and gives any maximum of the density on a bond between two like atoms of a non-metal or metalloid to those atoms.", "Electrons between the atoms, as in an electride, count as an atom's unless the density has a maximum there.", "The values leave out spin–orbit coupling."], "caution": "The crystal's structure or ground state is in some doubt; see the notes after the results.", "structure": {"origin_choice": 2, "cell": {"a": 6.961}, "sites": [["V", "16c", 0, 0, 0], ["W", "8b", 0.375, 0.375, 0.375]], "relaxed_in": "r²SCAN", "starting_structure": "a calculated one from the Open Quantum Materials Database"}, "values": {"mean_charges_e": {"V": 0.29, "W": -0.58}, "mean_basin_volumes_Å3": {"V": 11.3, "W": 19.6}}, "ground_state": {"method": "r²SCAN", "program": "our DFT code", "energy_above_hull_meV_per_atom": 8, "magnetic_order": "none"}, "notes_on_the_results": {"notes": ["The remaining notes are on the crystal's structure and ground state.", "Another structure of this formula, one from Alexandria in space group P-3m1, lies 8 meV per atom below the crystal."]}, "run_times": {"this_property": ["Our DFT code, r²SCAN single point with Bader charges (6 atoms, 1,024 k-points): 16 s on 4 vCPUs (AMD EPYC)."]}}